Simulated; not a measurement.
{"formula": "SnP3", "space_group": "R-3m", "property": "relaxed structure and formation energy", "method": {"name": "r²SCAN", "program": "dft", "known_error": "On compounds other than oxides and halides in our tests, it missed measured formation enthalpies by 0.06 eV per atom and volumes by 1.6% on average. Its competing phases and elements may have used any of our builds. Put on one zero, their energies agreed within 0.13 meV per atom in nine of ten, but about one magnetic run in fifty ended in another state."}, "notes": ["A learned potential took the relaxation's first steps, and DFT finished it. No distortion of lower symmetry was looked for, except any that an order of spins or orbitals brings, so the crystal may be unstable against one.", "The hull is built from a list of measured and predicted phases of these elements, in the same method. Most of those were relaxed by a learned potential and then loosely by DFT, which in a few left the potential's cell as it was.", "The states at the Fermi level are averaged over about 0.1 eV.", "The formation energy is relative to grey Sn and black P (measured enthalpies usually start from red P or else from white P, which lies higher).", "Our list of phases has no other structure of this formula, so none was compared.", "r²SCAN puts grey tin, the reference for Sn, about 0.1 eV per atom too far below white tin, the metal (against the real difference in Mehl et al., arXiv:2010.07168). So a metal's formation energy can be about 0.1 eV too high for each Sn atom, as our fit to measured intermetallics also finds, with a wide scatter. That changes its energy above the hull only where elemental Sn is a competing phase."], "values": {"formation_energy_eV_per_atom": -0.025, "energy_above_hull_meV_per_atom": 12, "cohesive_energy_eV_per_atom": 3.38, "band_gap_eV": 0.0, "states_at_fermi_level_per_eV_per_atom": 0.21, "unenhanced_sommerfeld_coefficient_mJ_per_K2_per_mol_of_atoms": 0.5, "density_g_per_cm3": 4.13, "volume_Å3_per_atom": 21.29, "magnetic_order": "none", "formation_energy_with_spin_orbit_eV_per_atom": -0.022, "band_gap_with_spin_orbit_eV": 0.0, "states_at_fermi_level_with_spin_orbit_per_eV_per_atom": 0.21, "dimensions_of_bonding": 3, "is_polar": false, "nearest_neighbours_Å": {"P–P": 2.22, "Sn–P": 2.68}, "neighbours": {"Sn": "6 P (3 at 2.68 and 3 at 2.97 Å)", "P": "2 P at 2.22 Å (100° apart) and 2 Sn at 2.68 and 2.97 Å"}, "lowest_mixture_of_other_formulas": [{"formula": "SnP", "space_group": "P-3", "share_of_atoms": 0.5, "formation_energy_eV_per_atom": -0.053, "structure_is_from": "our own calculations"}, {"formula": "P", "space_group": "P2/c", "share_of_atoms": 0.5, "formation_energy_eV_per_atom": -0.02, "lies_below_the_elements_reference": true}], "energy_above_that_mixture_meV_per_atom": 12}, "measured": ["Measured at an unlisted temperature: a = 7.378 Å and c = 10.513 Å (Gullman and Olofsson, Journal of Solid State Chemistry 5, 441, 1972; COD 1527463). The relaxed volume is 3.1% larger. In the measured cell, the relaxed fractional coordinates put every atom within 0.04 Å of its measured place.", "Measured: density 4.1 g/cm³ (273 K).", "Measured: volume 20.65 Å³/atom (diffraction)."], "structure": {"cell": {"a": 7.401, "c": 10.769}, "sites": [["Sn", "6c", 0, 0, 0.2456], ["P", "18h", 0.1532, 0.8468, 0.5481]], "relaxed_in": "r²SCAN", "before_relaxation": {"source": "a measured one from the Crystallography Open Database", "space_group": "R-3m", "cell": {"a": 7.378, "c": 10.513}, "sites": [["Sn", "6c", 0, 0, 0.2424], ["P", "18h", 0.1528, 0.8472, 0.5505]]}}, "notes_on_the_results": {"notes": ["The values with spin–orbit coupling rest on a further run, with no atom moved. All the others leave it out. The coupling's change in the states at the Fermi level is only rough, above all near a band's edge, since its tetrahedra aren't corrected for the bands' curvature.", "Through its 6 P, Sn shares corners with 6 Sn (Sn–P–Sn 162°).", "The relaxed crystal is itself among the listed phases, one from the Materials Project, and the Materials Project or the COD lists a sample in its space group.", "No moments survive from a start with parallel spins."]}, "run_times": {"relaxation_and_ground_state": ["r²SCAN single point, 3 runs (8 atoms): from 6 s (54 k-points, spin-polarised) to 8 s (200 k-points, spin-polarised, light settings) on 4 vCPUs (AMD EPYC), summing to 20 s.", "r²SCAN relaxation, 2 runs (8 atoms, 8 steps): 8 s (256 k-points) and 10 s (9×9×9 k-mesh) on 16 vCPUs (AMD EPYC).", "r²SCAN single point with band energies (8 atoms, 7×7×7 k-mesh, bands at 155 k-points): 7 s on 16 vCPUs (AMD EPYC).", "r²SCAN single point with density of states (8 atoms, 112 k-points, 896-point k-mesh for the density of states): 13 s on 4 vCPUs (Intel Xeon).", "r²SCAN+SOC single point with density of states (8 atoms, 112 k-points, 896-point k-mesh for the density of states): 12 s on 16 vCPUs (AMD EPYC).", "Together these used 12 vCPU-minutes."]}}